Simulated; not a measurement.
{"material": "Ba₀.₅Sr₀.₅Hf₀.₅Ti₀.₅O₃/BaSnO₃ on BaSnO₃(001)", "family": "junctions of perovskite oxides", "design": {"substrate": "BaSnO3", "face": "001", "first": "Ba0.5Sr0.5Hf0.5Ti0.5O3", "second": "BaSnO3"}, "junction": "Ba₀.₅Sr₀.₅Hf₀.₅Ti₀.₅O₃/BaSnO₃ on BaSnO₃(001)", "structure": "perovskite", "substrate": "BaSnO₃", "face": "(001)", "method": {"program": "dft", "version": "0.2.0 for most permittivities and relaxations of superlattices", "settings": "PAW at 520 eV. Each layer is relaxed in r²SCAN as a strained bulk crystal. Its band edges are those of a dielectric-dependent hybrid, which is PBE0 with its share of exact exchange set once to the inverse of the layer's electronic permittivity in r²SCAN. r²SCAN adds the shifts from a finer k-mesh and from spin–orbit coupling. The potentials at the atoms of an r²SCAN superlattice line up the two layers, whose middles are held while the interfaces relax, and the barriers are the mean of its two interfaces'."}, "check_against_measurements": {"summary": "The barrier for holes was compared with five measured junctions (Schafranek et al., 2011; Treske et al., 2015; Baniecki et al., 2017; Kim et al., 2019; Hoffmann et al., 2026), which are too few for a verdict. Two of the five are photoemission values that their authors think 0.3 and 0.4 eV too small, and two more junctions were left out since laboratories disagree. Its mean error was 0.58 eV in a value, more than the measured values' mean size of 0.34 eV, and 0.43 eV in a change between two junctions, which beats predicting no change (0.73 eV) only through one of the five. Two barriers calculated as 1.1 eV were measured as 0.16 and 0.30 eV, and one calculated as −0.54 eV as 0.15 eV. HSE06, which hadn't been chosen beforehand, did better on the same five, with 0.37 eV in a value and 0.16 eV in a change. The barrier for electrons did worse than predicting no change, with a mean error of 1.2 eV on six junctions, whose values were derived from valence offsets and gaps, or from tunnelling fits that their authors call underestimates (Kim et al., 2017 and 2019; Cho et al., 2021). Alloys and the gaps are unchecked.", "properties": {"barrier for holes": {"bar": "missed, with too few cases, an error in a change of 0.43 eV, against a bar of 0.35 and 0.73 for predicting no change, and an error in a value of 0.58 eV, against a bar of 0.17", "least_change_taken_as_resolved": "0.75 eV"}}, "failed": {"barrier for electrons": "an error in a change of 0.83 eV, against a bar of 0.13 and 0.27 for predicting no change"}}, "warnings": "An alloy is one small ordered cell, the interfaces are undoped, and the atoms don't vibrate. Whether a layer could be grown, or would relax its strain, separate or take another structure, is untested. Each bulk layer keeps a centre of inversion, so a ferroelectric is calculated unpolarised. The superlattice's free planes can polarise. In five junctions with a titanate, barring their moves in the plane changed the r²SCAN line-up by up to 0.05 eV. Relaxed in the DFT code's r²SCAN, eleven alloys' lattice constants lay from 0.1% below to 0.8% above the interpolated ones, so an alloy's strains can be out by that much. Two B cations in equal amounts are in rock-salt order, whose gap may be far from a random alloy's. The layers share an AO plane at one interface and a BO₂ plane at the other, and the barriers are the mean of the two. Those planes leave no charge even where the cations' valences differ, so any electron gas is left out.", "definitions": "The barrier for electrons is the second layer's conduction edge less the first's, and that for holes is the first's valence edge less the second's. Of the four methods, the last is the result, and the only one that the check against measurements speaks of. The substrate only sets the lattice in the plane. Strain is positive under tension, against a lattice that in an alloy is interpolated linearly between calculated ones.", "barriers_from_the_first_layer_into_the_second_eV": {"r²SCAN": {"electrons": -1.465, "holes": 0.261}, "HSE06": {"electrons": -1.753, "holes": 0.39}, "dielectric-dependent hybrid": {"electrons": -1.694, "holes": 0.53}, "that hybrid with spin–orbit coupling": {"electrons": -1.678, "holes": 0.527}}, "calculated_alignment": "staggered (type II)", "layers": [{"material": "Ba₀.₅Sr₀.₅Hf₀.₅Ti₀.₅O₃", "is_an_ordered_model_of_an_alloy": true, "strains_along_the_cell_vectors_in_the_plane_percent": [2.22, 2.22], "principal_strains_in_the_plane_percent": [2.22, 2.22], "strain_along_the_growth_percent": -1.06, "mean_bonds_A": {"Hf–O": 2.094, "Ti–O": 1.993}, "mean_B_O_B_angles_degrees": {"in the plane": 178.4, "across the plane": 179.6}, "electronic_permittivity_r2scan": 4.9, "share_of_exact_exchange": 0.204, "orbitals_of_the_edges_r2scan": {"valence": {"O 2p": 0.998}, "conduction": {"O 2p": 0.019, "Hf 5d": 0.234, "Ti 3d": 0.745}}, "gap_eV": {"r²SCAN": 2.77, "HSE06": 3.877, "dielectric-dependent hybrid": 4.194, "that hybrid with spin–orbit coupling": 4.182}, "structure_before_relaxing_A": {"symbols": ["O", "O", "O", "O", "O", "O", "O", "O", "O", "O", "O", "O", "Hf", "Ti", "Ti", "Hf", "Ba", "Sr", "Ba", "Sr"], "cell": [[5.842, 0.0, 0.0], [0.0, 5.842, 0.0], [0.0, 0.0, 7.97612]], "positions": [[1.31445, 1.60655, -0.199409], [4.23545, 1.31445, 0.199409], [1.60655, 4.52755, -0.199409], [4.52755, 4.23545, 0.199409], [0.292092, 0.0, 1.99403], [2.628908, 2.921, 1.99403], [1.31445, 1.60655, 4.187468], [4.23545, 1.31445, 3.788651], [1.60655, 4.52755, 4.187468], [4.52755, 4.23545, 3.788651], [-0.292092, 0.0, 5.98209], [3.213092, 2.921, 5.98209], [0.0, 0.0, 0.0], [2.921, 2.921, 0.0], [0.0, 0.0, 3.98806], [2.921, 2.921, 3.98806], [2.921, 0.0, 1.99403], [0.0, 2.921, 1.99403], [2.921, 0.0, 5.98209], [0.0, 2.921, 5.98209]]}, "structure_after_relaxing_A": {"symbols": ["O", "O", "O", "O", "O", "O", "O", "O", "O", "O", "O", "O", "Hf", "Ti", "Ti", "Hf", "Ba", "Sr", "Ba", "Sr"], "cell": [[5.842, 0.0, 0.0], [0.0, 5.842, 0.0], [0.000898, -0.000136, 7.996628]], "positions": [[1.473637, 1.512026, 7.993834], [4.37019, 1.5133, 0.005532], [1.472708, 4.328564, 7.991096], [4.369261, 4.329838, 0.002794], [0.005644, -0.002536, 2.060515], [2.913611, 2.922852, 1.937775], [1.40922, 1.447992, 4.000935], [4.43484, 1.449388, 3.992858], [1.408058, 4.392477, 4.003769], [4.433678, 4.393872, 3.995692], [5.837254, 0.0024, 5.936113], [2.929287, 2.919013, 6.058853], [0.0, -0.0, 0.0], [2.921, 2.921, 0.0], [0.000449, -6.8e-05, 3.998314], [2.921449, 2.920932, 3.998314], [2.921462, -0.000124, 1.999213], [0.001782, 2.921442, 1.9992], [2.921436, -1.2e-05, 5.997415], [-0.000883, 2.920422, 5.997427]]}}, {"material": "BaSnO₃", "is_an_ordered_model_of_an_alloy": false, "strains_along_the_cell_vectors_in_the_plane_percent": [0.0, 0.0], "principal_strains_in_the_plane_percent": [0.0, 0.0], "strain_along_the_growth_percent": 0.01, "mean_bonds_A": {"Sn–O": 2.066}, "mean_B_O_B_angles_degrees": {"in the plane": 180.0, "across the plane": 180.0}, "electronic_permittivity_r2scan": 4.35, "share_of_exact_exchange": 0.23, "orbitals_of_the_edges_r2scan": {"valence": {"O 2p": 1.0}, "conduction": {"O 2s": 0.264, "Sn 5s": 0.685, "Ba 5s": 0.006, "Ba 6s": 0.045}}, "gap_eV": {"r²SCAN": 1.566, "HSE06": 2.514, "dielectric-dependent hybrid": 3.029, "that hybrid with spin–orbit coupling": 3.031}, "structure_before_relaxing_A": {"symbols": ["O", "O", "O", "O", "O", "O", "O", "O", "O", "O", "O", "O", "Sn", "Sn", "Sn", "Sn", "Ba", "Ba", "Ba", "Ba"], "cell": [[5.842, 0.0, 0.0], [0.0, 5.842, 0.0], [0.0, 0.0, 8.262]], "positions": [[1.31445, 1.60655, -0.206546], [4.23545, 1.31445, 0.206546], [1.60655, 4.52755, -0.206546], [4.52755, 4.23545, 0.206546], [0.292106, 0.0, 2.0655], [2.628894, 2.921, 2.0655], [1.31445, 1.60655, 4.337546], [4.23545, 1.31445, 3.924454], [1.60655, 4.52755, 4.337546], [4.52755, 4.23545, 3.924454], [-0.292106, 0.0, 6.1965], [3.213106, 2.921, 6.1965], [0.0, 0.0, 0.0], [2.921, 2.921, 0.0], [0.0, 0.0, 4.131], [2.921, 2.921, 4.131], [2.921, 0.0, 2.0655], [0.0, 2.921, 2.0655], [2.921, 0.0, 6.1965], [0.0, 2.921, 6.1965]]}, "structure_after_relaxing_A": {"symbols": ["O", "O", "O", "O", "O", "O", "O", "O", "O", "O", "O", "O", "Sn", "Sn", "Sn", "Sn", "Ba", "Ba", "Ba", "Ba"], "cell": [[5.842, 0.0, 0.0], [0.0, 5.842, 0.0], [0.0, 0.0, 8.262715]], "positions": [[1.460458, 1.460565, 8.26254], [4.381458, 1.460435, 0.000175], [1.460542, 4.381565, 8.26254], [4.381542, 4.381435, 0.000175], [0.000294, 3.1e-05, 2.065679], [2.920706, 2.921031, 2.065679], [1.460458, 1.460565, 4.131533], [4.381458, 1.460435, 4.131183], [1.460542, 4.381565, 4.131533], [4.381542, 4.381435, 4.131183], [5.841706, -3.1e-05, 6.197037], [2.921294, 2.920969, 6.197037], [0.0, 0.0, 0.0], [2.921, 2.921, 0.0], [0.0, 0.0, 4.131358], [2.921, 2.921, 4.131358], [2.921014, 0.000143, 2.065679], [-1.4e-05, 2.921143, 2.065679], [2.920986, -0.000143, 6.197037], [1.4e-05, 2.920857, 6.197037]]}}], "superlattice": {"thicknesses_A": {"Ba₀.₅Sr₀.₅Hf₀.₅Ti₀.₅O₃": 22.0, "BaSnO₃": 26.9}, "atoms_held": [1, 3, 6, 8, 11, 14, 17, 20, 23, 26, 29, 31, 34, 36, 39, 42, 45, 48, 51, 53, 56, 59, 63, 66, 70, 73, 76, 79, 82, 85, 89, 92, 95, 98, 102, 105, 108, 111, 115, 118], "structure_before_relaxing_A": {"symbols": ["O", "O", "O", "O", "O", "O", "O", "O", "O", "O", "O", "O", "O", "O", "O", "O", "O", "O", "O", "O", "O", "O", "O", "O", "O", "O", "O", "O", "O", "O", "O", "O", "O", "Hf", "Hf", "Hf", "Ti", "Ti", "Ti", "Ti", "Ti", "Hf", "Hf", "Hf", "Ba", "Ba", "Ba", "Sr", "Sr", "Sr", "Ba", "Ba", "Sr", "Sr", "Sr", "O", "O", "O", "O", "O", "O", "O", "O", "O", "O", "O", "O", "O", "O", "O", "O", "O", "O", "O", "O", "O", "O", "O", "O", "O", "O", "O", "O", "O", "O", "O", "O", "O", "O", "O", "O", "O", "O", "O", "Sn", "Sn", "Sn", "Sn", "Sn", "Sn", "Sn", "Sn", "Sn", "Sn", "Sn", "Sn", "Sn", "Ba", "Ba", "Ba", "Ba", "Ba", "Ba", "Ba", "Ba", "Ba", "Ba", "Ba", "Ba", "Ba"], "cell": [[5.842, 0.0, 0.0], [0.0, 5.842, 0.0], [0.00247, -0.000374, 48.844551]], "positions": [[1.475208, 1.511788, 48.841757], [1.473637, 1.512026, 7.993834], [1.474535, 1.51189, 15.990462], [4.371088, 1.513164, 8.00216], [4.371986, 1.513028, 15.998788], [1.474279, 4.328326, 48.839019], [1.472708, 4.328564, 7.991096], [1.473606, 4.328428, 15.987724], [4.370159, 4.329702, 7.999422], [4.371057, 4.329566, 15.99605], [0.005644, 5.839464, 2.060515], [0.006542, 5.839328, 10.057143], [0.00744, 5.839192, 18.053771], [2.913611, 2.922852, 1.937775], [2.914509, 2.922716, 9.934403], [2.915407, 2.92258, 17.931031], [1.40922, 1.447992, 4.000935], [1.410118, 1.447856, 11.997563], [1.411016, 1.44772, 19.994191], [4.43484, 1.449388, 3.992858], [4.435738, 1.449252, 11.989486], [4.436636, 1.449116, 19.986114], [1.408058, 4.392477, 4.003769], [1.408956, 4.392341, 12.000397], [1.409854, 4.392205, 19.997025], [4.433678, 4.393872, 3.995692], [4.434576, 4.393736, 11.99232], [4.435474, 4.3936, 19.988948], [5.837254, 0.0024, 5.936113], [5.838152, 0.002264, 13.932741], [2.929287, 2.919013, 6.058853], [2.930185, 2.918877, 14.055481], [2.931083, 2.918741, 22.052109], [-0.0, -0.0, 0.0], [0.000898, 5.841864, 7.996628], [0.001796, 5.841728, 15.993256], [2.921898, 2.920864, 7.996628], [2.922796, 2.920728, 15.993256], [0.000449, 5.841932, 3.998314], [0.001347, 5.841796, 11.994942], [0.002245, 5.84166, 19.99157], [2.921449, 2.920932, 3.998314], [2.922347, 2.920796, 11.994942], [2.923245, 2.92066, 19.99157], [2.921462, 5.841876, 1.999213], [2.92236, 5.84174, 9.995841], [2.923258, 5.841604, 17.992469], [0.001782, 2.921442, 1.9992], [0.00268, 2.921306, 9.995828], [0.003578, 2.92117, 17.992456], [2.921436, -1.2e-05, 5.997415], [2.922334, 5.841852, 13.994043], [5.841117, 2.920422, 5.997427], [5.842015, 2.920286, 13.994055], [5.842913, 2.92015, 21.990683], [1.462927, 1.460191, 24.05623], [1.462927, 1.460191, 32.318945], [1.462927, 1.460191, 40.58166], [4.383928, 1.460061, 24.05658], [4.383928, 1.460061, 32.319295], [4.383928, 1.460061, 40.58201], [4.381458, 1.460435, 0.000175], [1.463011, 4.381191, 24.05623], [1.463011, 4.381191, 32.318945], [1.463011, 4.381191, 40.58166], [4.384012, 4.381061, 24.05658], [4.384011, 4.381061, 32.319295], [4.384012, 4.381061, 40.58201], [4.381542, 4.381435, 0.000175], [0.002763, 5.841657, 26.122084], [0.002763, 5.841657, 34.384799], [0.002763, 5.841657, 42.647514], [2.923176, 2.920657, 26.122084], [2.923175, 2.920657, 34.384799], [2.923176, 2.920657, 42.647514], [1.462927, 1.460191, 28.187938], [1.462927, 1.460191, 36.450653], [1.462927, 1.460191, 44.713368], [4.383928, 1.460061, 28.187588], [4.383928, 1.460061, 36.450303], [4.383928, 1.460061, 44.713018], [1.463011, 4.381191, 28.187938], [1.463011, 4.381191, 36.450653], [1.463011, 4.381191, 44.713368], [4.384012, 4.381061, 28.187588], [4.384012, 4.381061, 36.450303], [4.384012, 4.381061, 44.713018], [0.002176, 5.841595, 21.990727], [0.002176, 5.841595, 30.253442], [0.002176, 5.841595, 38.516157], [5.844176, 5.841595, 46.778872], [2.923763, 2.920595, 30.253442], [2.923764, 2.920595, 38.516157], [2.923763, 2.920595, 46.778872], [0.002469, 5.841626, 24.056405], [0.002469, 5.841626, 32.31912], [0.002469, 5.841626, 40.581835], [2.92347, 2.920626, 24.056405], [2.92347, 2.920626, 32.31912], [2.923469, 2.920626, 40.581835], [2.921, 2.921, -0.0], [0.002469, 5.841626, 28.187763], [0.002469, 5.841626, 36.450478], [0.002469, 5.841626, 44.713193], [2.92347, 2.920626, 28.187763], [2.92347, 2.920626, 36.450478], [2.923469, 2.920626, 44.713193], [2.923483, 5.841769, 26.122084], [2.923483, -0.000231, 34.384799], [2.923483, -0.000231, 42.647514], [0.002456, 2.920769, 26.122084], [0.002456, 2.920769, 34.384799], [0.002456, 2.920769, 42.647514], [2.923455, 5.841483, 21.990727], [2.923455, 5.841483, 30.253442], [2.923456, 5.841483, 38.516157], [2.923455, 5.841483, 46.778872], [0.002483, 2.920483, 30.253442], [0.002483, 2.920483, 38.516157], [0.002483, 2.920483, 46.778872]]}, "structure_after_relaxing_A": {"symbols": ["O", "O", "O", "O", "O", "O", "O", "O", "O", "O", "O", "O", "O", "O", "O", "O", "O", "O", "O", "O", "O", "O", "O", "O", "O", "O", "O", "O", "O", "O", "O", "O", "O", "Hf", "Hf", "Hf", "Ti", "Ti", "Ti", "Ti", "Ti", "Hf", "Hf", "Hf", "Ba", "Ba", "Ba", "Sr", "Sr", "Sr", "Ba", "Ba", "Sr", "Sr", "Sr", "O", "O", "O", "O", "O", "O", "O", "O", "O", "O", "O", "O", "O", "O", "O", "O", "O", "O", "O", "O", "O", "O", "O", "O", "O", "O", "O", "O", "O", "O", "O", "O", "O", "O", "O", "O", "O", "O", "O", "Sn", "Sn", "Sn", "Sn", "Sn", "Sn", "Sn", "Sn", "Sn", "Sn", "Sn", "Sn", "Sn", "Ba", "Ba", "Ba", "Ba", "Ba", "Ba", "Ba", "Ba", "Ba", "Ba", "Ba", "Ba", "Ba"], "cell": [[5.842, 0.0, 0.0], [0.0, 5.842, 0.0], [0.00247, -0.000374, 48.844551]], "positions": [[1.457672, 1.472549, 48.83293], [1.473637, 1.512026, 7.993834], [1.474214, 1.512334, 15.993663], [4.371088, 1.513164, 8.00216], [4.371235, 1.512178, 16.000909], [1.457855, 4.369327, 48.831631], [1.472708, 4.328564, 7.991096], [1.474341, 4.329314, 15.991464], [4.370159, 4.329702, 7.999422], [4.371413, 4.329146, 15.998735], [0.003629, 5.84096, 2.061488], [0.006542, 5.839328, 10.057143], [0.005873, 5.840141, 18.066151], [2.91629, 2.922027, 1.99254], [2.914509, 2.922716, 9.934403], [2.917652, 2.921769, 17.933783], [1.404552, 1.449216, 4.016956], [1.410118, 1.447856, 11.997563], [1.408332, 1.447254, 19.998303], [4.437409, 1.448856, 4.010963], [4.435738, 1.449252, 11.989486], [4.438751, 1.44745, 19.992982], [1.404619, 4.392987, 4.018909], [1.408956, 4.392341, 12.000397], [1.408167, 4.393602, 19.999705], [4.43738, 4.3933, 4.01294], [4.434576, 4.393736, 11.99232], [4.438507, 4.393843, 19.994364], [5.838363, 0.002306, 5.942463], [5.838152, 0.002264, 13.932741], [2.927469, 2.919294, 6.070728], [2.930185, 2.918877, 14.055481], [2.928855, 2.91979, 22.030306], [-8.7e-05, 0.000323, -0.014548], [0.000898, 5.841864, 7.996628], [0.001745, 5.841792, 16.000471], [2.921898, 2.920864, 7.996628], [2.923141, 2.920617, 15.993816], [-0.00037, 5.84234, 4.004037], [0.001347, 5.841796, 11.994942], [0.002347, 5.84163, 20.01268], [2.92133, 2.921037, 4.018828], [2.922347, 2.920796, 11.994942], [2.923281, 2.920652, 19.990553], [2.919597, 5.842243, 2.018767], [2.92236, 5.84174, 9.995841], [2.923209, 5.841741, 17.999827], [0.000523, 2.920975, 2.06412], [0.00268, 2.921306, 9.995828], [0.002349, 2.920929, 17.997671], [2.921386, 8.6e-05, 6.007217], [2.922334, 5.841852, 13.994043], [5.842918, 2.920458, 6.016534], [5.842015, 2.920286, 13.994055], [5.842792, 2.92051, 21.980923], [1.446999, 1.47232, 24.019303], [1.462927, 1.460191, 32.318945], [1.463214, 1.460053, 40.572971], [4.399895, 1.471616, 24.02329], [4.383928, 1.460061, 32.319295], [4.384524, 1.459971, 40.573462], [4.389942, 1.474571, -0.008043], [1.447268, 4.36898, 24.018638], [1.463011, 4.381191, 32.318945], [1.463244, 4.381148, 40.572888], [4.400323, 4.368994, 24.022416], [4.384011, 4.381061, 32.319295], [4.384549, 4.381174, 40.573345], [4.389758, 4.368029, -0.009263], [0.004456, 5.841249, 26.109485], [0.002763, 5.841657, 34.384799], [0.003816, 5.841457, 42.631143], [2.922259, 2.920891, 26.114329], [2.923175, 2.920657, 34.384799], [2.923791, 2.920792, 42.628236], [1.465141, 1.459185, 28.1787], [1.462927, 1.460191, 36.450653], [1.466039, 1.460236, 44.691855], [4.38214, 1.459145, 28.177401], [4.383928, 1.460061, 36.450303], [4.382791, 1.459998, 44.690754], [1.465157, 4.382147, 28.178968], [1.463011, 4.381191, 36.450653], [1.466092, 4.381167, 44.692312], [4.38213, 4.382166, 28.177639], [4.384012, 4.381061, 36.450303], [4.382807, 4.381337, 44.691186], [-0.000321, 5.842409, 21.966973], [0.002013, 5.841737, 30.24821], [0.002176, 5.841595, 38.516157], [5.844511, 5.842272, 46.740559], [2.923987, 2.920597, 30.250725], [2.923764, 2.920595, 38.516157], [2.925784, 2.920158, 46.740921], [0.002574, 5.841543, 24.032794], [0.002469, 5.841626, 32.31912], [0.00289, 5.841575, 40.573236], [2.92376, 2.920481, 24.057003], [2.92347, 2.920626, 32.31912], [2.923885, 2.920602, 40.572505], [2.921224, 2.921268, -0.040062], [0.002739, 5.841647, 28.17752], [0.002469, 5.841626, 36.450478], [0.003236, 5.841728, 44.689236], [2.923514, 2.920696, 28.183926], [2.92347, 2.920626, 36.450478], [2.924707, 2.920653, 44.685238], [2.923806, 5.841632, 26.113185], [2.923483, -0.000231, 34.384799], [2.924274, -0.000376, 42.629593], [0.002596, 2.920591, 26.095924], [0.002456, 2.920769, 34.384799], [0.00343, 2.92063, 42.631386], [2.923396, 5.841648, 22.00672], [2.923538, 5.841657, 30.249637], [2.923456, 5.841483, 38.516157], [2.923031, 5.841762, 46.732963], [0.002525, 2.920652, 30.247878], [0.002483, 2.920483, 38.516157], [0.003071, 2.920831, 46.749274]]}}, "run_times": ["r²SCAN relaxation of a strained layer in the DFT code, 4 runs (20 atoms): 31 to 137 s each on 16 vCPUs (AMD EPYC, Intel Xeon).", "r²SCAN bands and permittivity of a strained layer in the DFT code, 2 runs (20 atoms): 57 to 243 s each on 16 vCPUs (AMD EPYC, Intel Xeon).", "r²SCAN, HSE06, dielectric-dependent hybrid and spin–orbit levels of a strained layer in the DFT code, 2 runs (20 atoms): 113 to 169 s each on 16 vCPUs (AMD EPYC).", "r²SCAN relaxation of the superlattice (120 atoms): 344 s on 16 vCPUs (Intel Xeon)."]}